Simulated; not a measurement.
{"formula": "Ca2SnBr6", "space_group": "P-31m", "property": "Bader charges", "method": {"name": "r²SCAN+rVV10, with Bader's analysis of the density", "program": "our DFT code", "known_error": "In our tests on over 100 crystals, our DFT code's and VASP's mean charges of an element differed by 0.01 e in the median, and by about 0.3 e at most, in perchlorates, where our DFT code's match a calculation with all the electrons."}, "notes": ["A Bader charge is not an oxidation state: in a salt it's usually smaller, and in an alloy it also counts how the atoms share the space.", "Our own script averages the atoms' charges, and gives any maximum of the density on a bond between two like atoms of a non-metal or metalloid to those atoms.", "The values leave out spin–orbit coupling.", "The remaining notes are on the crystal's structure and ground state.", "The gap of a halide in r²SCAN+rVV10 is typically 25 to 35% too narrow, by our tests."], "structure": {"cell": {"a": 7.381, "c": 6.247}, "sites": [["Ca", "2c", "1/3", "2/3", 0], ["Sn", "1a", 0, 0, 0], ["Br", "6k", 0.3425, 0, 0.2531]], "relaxed_in": "r²SCAN+rVV10", "starting_structure": "a calculated one from the Alexandria database"}, "values": {"mean_charges_e": {"Ca": 1.56, "Sn": 1.18, "Br": -0.72}, "mean_basin_volumes_Å3": {"Ca": 13.8, "Sn": 23.6, "Br": 40.2}}, "ground_state": {"method": "r²SCAN+rVV10", "program": "our DFT code", "energy_above_hull_meV_per_atom": 14, "magnetic_order": "none"}, "run_times": {"this_property": ["Our DFT code, r²SCAN+rVV10 single point with Bader charges (9 atoms, 150 k-points): 21 s on 4 vCPUs (Intel Xeon)."]}}